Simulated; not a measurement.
{"formula": "Tl2HgPaBr6", "space_group": "P1", "property": "orbital make-up of the electronic states", "method": {"name": "r²SCAN+rVV10, with Löwdin's projections of the states", "program": "our DFT code", "known_error": "In our tests on 61 crystals, our DFT code and VASP agreed within 0.05 eV on a centre and 1 point on a share nine times in ten, but another choice of orbitals often changes a share by 10 to 60% of itself, and typically moves a centre by 0.1 eV, or by 0.3 for an early metal's d and 0.7 for a metal's p."}, "notes": ["Our DFT code projects the states on free atoms' orbitals, made orthogonal by Löwdin's method, and our own script averages over energy, so counts and shares are approximate.", "A shell's centre is the mean energy of the middle 80% of its filled states, over all its element's atoms, and its marks are the means around their 10% and 90% points. Its count includes its share of the bonds, so a formally empty shell has one too.", "Energies are from the valence-band top, and states are counted down to −12 eV, or −17 for Tl 6s, Tl 6p, Hg 5d, Pa 6d and Br 4p. A shell may have gaps between its marks, so its centre is a mean and needn't be a level. Weight in a distant band can pull a mark far out, and the centre too.", "In reality the 5f states of Pa are much changed by spin–orbit coupling and by correlation, which are left out, so their figures are only a rough guide.", "The shares of the highest filled and the lowest empty state are means over any states that are degenerate with them. Those within 0.3 eV can differ, since a flatter band nearby can outweigh that state.", "The rest of the states lies in shells that aren't named, such as most elements' outer s, or in no orbital, as between the atoms. Most metals' empty p shells aren't projected on, so their neighbours' counts and shares take in part of that weight.", "The d shell of Pa is wide enough to take in part of the neighbours' states, so its weight in the filled states can be too high.", "These states are calculated without spin–orbit coupling, which would split Br 4p, Hg 5d and Tl 6p.", "The remaining notes are on the crystal's structure and ground state.", "Few compounds of Pa have been made, so a missing competing phase is likelier than usual.", "A partly filled 5f shell has several states in r²SCAN, and a calculation can end in one that is up to 0.1 eV per atom above the lowest, with another gap and another ranking of the magnetic orders.", "r²SCAN puts the filled 5f levels of protactinium too high and the empty ones too low, so the real gap may be much wider than r²SCAN's, as it was by 1.5 to 2 eV in our tests of three dioxides.", "With spin–orbit coupling a gap in r²SCAN+rVV10 is usually too narrow, so it needn't be nearer the real one than the gap without.", "r²SCAN+rVV10 can choose the wrong magnetic order, or give one to a crystal that really has none."], "caution": "The crystal's structure or ground state is in some doubt; see the notes after the results.", "structure": {"cell": {"a": 6.675, "b": 9.403, "c": 7.57, "alpha": 68.76, "beta": 63.51, "gamma": 59.39}, "sites": [["Tl", "1a", 0, 0, 0], ["Tl", "1a", 0.6208, 0.2956, 0.6854], ["Hg", "1a", 0.4147, 0.2534, 0.1929], ["Pa", "1a", 1.0069, 0.7175, 0.6017], ["Br", "1a", 0.2805, 0.654, 0.8388], ["Br", "1a", 0.4494, 0.556, 0.3171], ["Br", "1a", 0.5893, -0.0818, 0.8754], ["Br", "1a", 0.7566, 0.7716, 0.3604], ["Br", "1a", 1.0066, 0.3971, 0.7929], ["Br", "1a", 1.0586, 0.0213, 0.3889]], "relaxed_in": "r²SCAN+rVV10", "starting_structure": "a calculated one from the Alexandria database"}, "values": {"filled_shells": {"Tl 6s": {"electrons_per_atom": 1.9, "centre_eV": -5.29, "lower_mark_eV": -6.8, "upper_mark_eV": -2.3}, "Tl 6p": {"electrons_per_atom": 0.9, "centre_eV": null, "lower_mark_eV": null, "upper_mark_eV": -2.6}, "Hg 5d": {"electrons_per_atom": 10.0, "centre_eV": -5.94, "lower_mark_eV": -6.2, "upper_mark_eV": -5.8}, "Pa 6d": {"electrons_per_atom": 2.2, "centre_eV": null, "lower_mark_eV": null, "upper_mark_eV": -3.0}, "Pa 5f": {"electrons_per_atom": 1.8, "centre_eV": -1.26, "lower_mark_eV": -3.4, "upper_mark_eV": 0.0}, "Br 4p": {"electrons_per_atom": 5.3, "centre_eV": -3.39, "lower_mark_eV": -4.7, "upper_mark_eV": -2.4}}, "shares_within_0.3_eV_of_the_valence_band_top_percent": {"Pa 5f": 99}, "shares_within_0.3_eV_of_the_conduction_band_bottom_percent": {"Pa 5f": 84, "Br 4p": 10, "Tl 6p": 2, "the rest": 3}, "shares_of_the_highest_filled_state_percent": {"Pa 5f": 99, "the rest": 1}, "shares_of_the_lowest_empty_state_percent": {"Pa 5f": 84, "Br 4p": 7, "Tl 6p": 5, "Pa 6d": 1, "the rest": 4}, "other_spins_edge_below_the_valence_band_top_eV": 1.55, "other_spins_edge_above_the_conduction_band_bottom_eV": 0.41, "top_and_bottom_have_opposite_spins": false}, "ground_state": {"method": "r²SCAN+rVV10", "program": "our DFT code", "energy_above_hull_meV_per_atom": 80, "magnetic_order": "ferromagnetic", "kind_of_order_is_decided_in_this_method": false}, "notes_on_the_results": {"notes": ["Part of Tl 6p lies far down, among the s bands, which pull its lower mark down to −15.1 eV, and can pull its centre too, which comes out at −5.14 eV, so neither is given as a value.", "Part of Pa 6d lies far down, among the s bands, which pull its lower mark down to −15.7 eV, and can pull its centre too, which comes out at −5.76 eV, so neither is given as a value.", "The remaining notes are on the crystal's structure and ground state.", "The crystal's relaxation moved far from the starting structure.", "The ground state's moments on protactinium are the spins alone, without the orbital moments that spin–orbit coupling brings. The real moments on protactinium, and their order, may be quite different, or they may vanish.", "The magnetic order is undecided, since the lowest states are too close to rank with confidence.", "The gap depends on the order: in r²SCAN+rVV10 and on the same k-points, another state, with opposed spins and no net moment, has a gap that is 0.05 eV wider."]}, "run_times": {"this_property": ["Our DFT code, r²SCAN+rVV10 single point with density of states (10 atoms, 80 k-points, 630-point k-mesh for the density of states, spin-polarised): 5.0 min on 16 vCPUs (Intel Xeon)."]}}